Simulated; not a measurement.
{"formula": "La2Pt3AgZn4", "space_group": "P-4m2", "property": "electric field gradients and quadrupole couplings", "method": {"name": "r²SCAN", "program": "dft", "known_error": "In our tests on 74 crystals, 83 quadrupole couplings of various elements lay typically 10% from the measured ones, and within 25% four times in five, though small ones can be far off."}, "notes": ["Spin–orbit coupling is left out, which can move the gradients at and beside Pt. In our tests it moved some heavy elements' by next to nothing, and Bi's in Bi₂Se₃ by over half."], "caution": "Some of these results are doubtful; see the notes after them.", "values": {"sites": null}, "structure": {"cell": {"a": 4.218, "c": 10.999}, "sites": [["La", "2g", 0, 0.5, 0.2562], ["Pt", "1a", 0, 0, 0], ["Pt", "2g", 0, 0.5, 0.6368], ["Ag", "1b", 0.5, 0.5, 0], ["Zn", "1c", 0.5, 0.5, 0.5], ["Zn", "1d", 0, 0, 0.5], ["Zn", "2g", 0, 0.5, 0.8673]], "relaxed_in": "r²SCAN", "starting_structure": "a calculated one from the Alexandria database"}, "ground_state": {"method": "r²SCAN", "program": "dft", "energy_above_hull_meV_per_atom": 48, "magnetic_order": "none"}, "notes_on_the_results": {"notes": ["The gradients are for atoms at rest. Vzz is the tensor's principal value of largest size, in 10²¹ V/m², and η its asymmetry. A site's number counts its element's sites in the structure's order. None is given as a value, since a gradient at Pt didn't settle.", "The gradient at Pt1 didn't settle, since its Vzz of about +0.03 changes by 0.09 on a coarser mesh of k-points.", "At Pt2, Vzz = −18.2 along c (towards a neighbouring Zn) and η = 0.07.", "By Löwdin's projections, Pt2's d orbitals hold 9.25 electrons, and dxy + dx²−y² − (dxz + dyz)/2 − dz² is −0.03, with z along the axis of Vzz. These counts move charge from anions to cations, so they compare only between sites with like neighbours, and to about 0.03 electron. A positive imbalance makes Vzz more positive, but uneven p orbitals, which aren't counted, often outweigh it.", "Vzz at other sites: La +4.04, Ag +6.32, Zn1 −0.78, Zn2 −1.06, Zn3 +5.31 (with η = 0.98, so of unsure sign).", "At another element's site that isn't called unsure, a coarser mesh of k-points may change the gradient by up to a quarter, or by 0.04 × 10²¹ V/m² where it is small."]}, "run_times": {"this_property": ["r²SCAN single point with electric field gradients (10 atoms, 1,960 k-points, 800 eV cutoff): 1.7 min on 16 vCPUs (AMD EPYC).", "r²SCAN single point with electric field gradients (10 atoms, 968 k-points, 800 eV cutoff): 3.0 min on 4 vCPUs (AMD EPYC).", "r²SCAN single point (10 atoms, 432 k-points): 56 s on 4 vCPUs (AMD EPYC).", "Together these used 43 vCPU-minutes."]}}